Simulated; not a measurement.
{"material": "amorphous Si₆₁Al₃₉ oxynitride with 26% N", "nominal_atomic_percent": {"Al": 15.02, "N": 15.99, "O": 45.51, "Si": 23.49}, "how_its_cells_were_made": "The learned potential PET-MAD-S 1.6 cooled 6 melts of about 100 atoms (starting temperature 3900 to 4200 K) at 86 to 92 K/ps, with its pressure corrected to DFT's, to 45% of their starting temperature, and then to 300 K in a few ps. VASP, in r²SCAN+rVV10 without spin, then relaxed each glass's atoms and volume at 0 K. Springs kept the hot anions from pairing. So fast a quench leaves more disorder than a real glass has, and the composition may really crystallise or unmix.", "cell": "Number 4 of 6. One cell's values scatter about the glass's.", "atoms_in_the_cell": {"Al": 14, "N": 16, "O": 45, "Si": 24}, "structure": {"method": "A learned potential's quench, last relaxed in r²SCAN+rVV10 by our DFT code.", "cubic_cell_side_angstrom": 10.517, "positions_angstrom": {"Al": [[3.22, 1.56, 2.62], [10.32, 7.82, 10.0], [8.93, 7.55, 2.04], [3.9, 7.25, 2.39], [9.91, 10.0, 3.95], [6.49, 7.0, 3.06], [2.6, 1.14, 8.33], [5.0, 0.35, 9.54], [9.15, 1.52, 2.01], [2.27, 9.82, 6.02], [4.88, 4.12, 3.25], [7.52, 0.3, 5.75], [2.01, 9.15, 8.73], [6.38, 6.54, 6.26]], "N": [[2.32, 4.44, 10.02], [1.01, 3.86, 7.85], [3.54, 1.74, 6.73], [3.44, 9.72, 4.66], [8.05, 6.02, 2.48], [9.0, 4.1, 4.13], [8.65, 4.14, 7.9], [1.33, 1.76, 9.58], [2.24, 7.91, 2.9], [6.42, 7.51, 9.62], [2.69, 6.05, 1.26], [7.78, 7.53, 7.05], [3.69, 3.27, 2.02], [3.83, 6.63, 8.99], [5.04, 4.79, 0.16], [9.07, 6.48, 9.48]], "O": [[2.33, 3.89, 5.48], [9.99, 2.54, 6.07], [3.42, 10.13, 9.21], [7.63, 1.88, 5.05], [7.66, 0.6, 2.09], [9.71, 1.29, 3.74], [6.98, 7.36, 4.73], [6.05, 10.11, 5.23], [5.2, 8.43, 3.22], [4.68, 3.18, 4.67], [10.47, 5.13, 5.97], [9.61, 8.99, 2.64], [4.98, 5.92, 3.12], [6.27, 5.43, 8.24], [8.43, 0.27, 7.2], [7.54, 4.23, 10.32], [1.45, 7.35, 9.42], [0.0, 0.87, 1.24], [6.83, 4.88, 5.9], [4.76, 7.04, 6.4], [3.81, 4.16, 7.65], [9.15, 0.89, 9.63], [6.51, 3.87, 2.36], [5.64, 10.06, 0.6], [2.49, 1.74, 4.15], [4.7, 7.65, 0.9], [4.26, 1.93, 9.12], [6.15, 2.87, 7.57], [2.29, 6.08, 6.86], [0.59, 5.7, 3.27], [8.66, 9.46, 5.11], [2.72, 8.46, 7.21], [10.19, 4.0, 10.13], [2.48, 0.02, 2.2], [0.03, 7.15, 1.18], [8.66, 8.94, 9.22], [5.05, 0.65, 2.88], [1.01, 9.75, 4.6], [8.8, 3.18, 1.76], [0.6, 9.56, 9.86], [7.23, 8.2, 1.64], [5.98, 2.06, 0.65], [9.52, 7.04, 4.77], [1.52, 10.48, 7.48], [6.57, 0.11, 8.89]], "Si": [[3.28, 2.58, 5.24], [9.08, 2.49, 4.75], [5.38, 6.08, 9.49], [2.26, 9.51, 3.44], [9.99, 5.49, 4.48], [6.06, 8.38, 0.53], [2.49, 6.19, 9.97], [1.31, 6.71, 2.2], [8.16, 10.5, 8.72], [8.35, 7.89, 5.5], [2.33, 4.48, 6.97], [8.89, 4.76, 9.52], [10.09, 3.9, 6.96], [6.17, 0.76, 1.65], [7.02, 4.22, 7.34], [4.99, 9.79, 4.11], [7.92, 7.5, 8.73], [0.18, 0.66, 10.2], [3.49, 7.03, 7.33], [8.18, 4.37, 2.65], [3.41, 4.41, 0.84], [6.27, 3.71, 0.67], [1.07, 3.43, 9.49], [4.55, 2.71, 7.7]]}}, "density": {"method": "The volume that VASP's r²SCAN+rVV10 gave after the learned potential's quench.", "known_error": "It was 4% from the measured density (root mean square) in 45 oxide glasses and dense films.", "g_per_cm3": 2.85}, "thermal_conductivity": {"method": "Calculated by the harmonic theory of Allen and Feldman, in r²SCAN+rVV10 without spin, by our plane-wave PAW DFT code. That relaxed the cell's atoms again at its volume, to 0.003 eV/Å, and found its force constants by perturbation theory, at 500 eV and Γ. They were interpolated to 4×4×4 wavevectors, with the long-ranged forces of the Born charges. A mode's diffusivity sums its couplings to the others by the heat flux, and we gave that sum's delta function a Gaussian's standard deviation of 1.6 meV, which is four spacings of the lower half of the modes. The modes have Bose–Einstein statistics, and the structure is frozen at every temperature. Anharmonicity, the long free paths of sound waves, any electrons' heat and a film's interfaces are left out.", "known_error": "It usually reads low, and it failed its check on films. For about 55 bulk oxide glasses at room temperature, it gave a median 0.8 of the measured value, and 0.65 to 1.1 for eight in ten. About a quarter of those were measured as diffusivities, which we multiplied by our own heat capacities. For 19 oxide and nitride films the median was 0.8 too, but that range was 0.5 to 1.6, and it predicted the changes between one laboratory's films no better than assuming none. In–Zn and In–Ga–Zn oxides read 0.45 to 0.75, and no oxide of Hf or Zr could be checked. Other temperatures are nearly unchecked, and the cold values can be much lower still, as Si₃N₄'s was at 100 K.", "cautions": ["Some of these results are doubtful; see the notes after them."], "at_300_k_w_per_m_k": 1.21, "along_x_y_and_z_at_300_k_w_per_m_k": [1.3, 1.27, 1.06], "by_temperature_w_per_m_k": {"100 K": 0.493, "150 K": 0.759, "200 K": 0.957, "250 K": 1.1, "300 K": 1.21, "400 K": 1.36, "500 K": 1.44, "600 K": 1.5}, "notes_on_the_results": {"cautions": ["In this cell, halving or doubling the Gaussian changes the value at 100 K by 10%."]}}, "dielectric_response": {"method": "Perturbation theory in r²SCAN+rVV10 by our DFT code, on a shifted 2×2×2 mesh, with the ions' part from the harmonic modes at Γ. One soft mode can dominate that part in a cell.", "known_error": "These weren't themselves checked against measurements. In 356 oxide cells both constants were a median 2% above those of a method in VASP, whose static constant erred by about 25% against measured oxides. That one was 1.6 to 1.8 times too high for five of nine films with much La or Zr, and only 0.4 to 0.6 of the four highest measured constants, those of Nb₂O₅, SrTa₂O₆, LaLuO₃ and a bismuth borate.", "electronic_dielectric_constant": 2.92, "static_dielectric_constant": 6.8, "mean_born_charges_e": {"Al": 2.81, "N": -2.15, "O": -1.82, "Si": 3.21}}, "run_times": ["r²SCAN+rVV10 relaxation, perturbation theory with a field and Allen–Feldman sums in our DFT code (99 atoms): 365 s on 16 vCPUs (AMD EPYC)."]}